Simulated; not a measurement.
{"material": "amorphous SiO₂/largely crystalline HfO₂ with an oxide layer of 50% Mo and 50% Tm", "family": "dipole layers between amorphous silica and largely crystalline hafnia", "design": {"dopant": "Mo", "codopant": "Tm", "share": 50}, "added_cations_1e14_per_cm2": {"Mo": 3.63, "Tm": 3.63}, "method": "Learned potentials made this structure. NEP89 quenched the two films, and PET-MAD relaxed them, and then, with every mass set to 25 u, melted the middle of the stack at 5000 K, held it at 3200 K for 4.5 ps, cooled it to 1400 K in 9 ps and then to 100 K, and relaxed it. r²SCAN in our DFT code at 500 eV (PAW, Γ point, dipole correction) then relaxed it for up to 12 steps, towards 0.12 eV/Å. Atoms tagged 0 stayed where the potentials put them, and those tagged 2 moved as one body. The undoped stacks' and crystalline oxides' values were calculated beforehand in our DFT code, with the same PAW files. A threshold shift is the vacuum step of a blank, which is the same stack with a layer of HfO₂, less this stack's. The learned potential is poor for open 4f shells, so it melted Lu in place of Tm, and only the DFT relaxation tells the two apart. There Tm is trivalent, with its 4f electrons held in the core, so their levels are left out of the gap.", "check_against_measurements": "This method missed its check: for six elements, differences between mean shifts were 0.32 V off, where 0.25 was allowed and predicting no change gives 0.44. That supports a large change's direction, and not its size. The other quantities are unchecked. No measured shift was compared for Mo. No measured shift was compared for Tm.", "limits": "There is no silicon channel, gate metal or fixed charge, and the layer was put at the interface by hand. The potentials have no explicit long-range electrostatics. PET-MAD's energies favour large dipoles more than r²SCAN's do, so it probably exaggerates differences between layers. The slab's free faces can set its gap. The melt's height is fixed by an assumed volume for each oxide, which the added thickness mostly repeats.", "note": "This is one small glass. Its step scatters from glass to glass by 0.6 to 1.2 V, depending on the layer, so only the mean of many is a prediction. A state's shares are as our DFT code divides it among the atoms, and another division would give other shares.", "caution": "Some of these results are doubtful; see the notes after them.", "zero_of_the_shifts": "The blank only adds HfO₂ to HfO₂, which should shift nothing, yet its vacuum step lies 0.26 ± 0.05 V from that of the stack with no layer, for an unknown cause. So the zero of these shifts is unsure by about that much, and those from the blank were mostly more negative than the measured ones. This layer's mean shift is negative from the blank and positive from the stack with no layer, so the calculation doesn't show which way it moves a threshold.", "threshold_shift_of_all_cells_V": {"mean": -0.023, "standard_error": 0.073, "cells": 126, "mean_from_the_stack_with_no_layer": 0.239}, "r2SCAN": {"vacuum_step_hafnia_less_silica_eV": -1.179, "slab_gap_eV": 2.057, "highest_filled_state_shares": {"O": 0.94, "Si": 0.0, "Hf": 0.02, "Tm": 0.04, "Mo": 0.0}, "lowest_empty_state_shares": {"O": 0.37, "Si": 0.0, "Hf": 0.04, "Tm": 0.0, "Mo": 0.59}, "threshold_shift_V": -0.65, "largest_force_left_eV_per_angstrom": 0.095, "dopants": {"Mo": {"effective_coordination_number": 4.2, "oxygen_bond_angstrom": 1.813, "share_of_its_oxygens_on_Si": 0.17, "share_of_its_oxygens_on_Hf": 0.5}, "Tm": {"effective_coordination_number": 5.21, "oxygen_bond_angstrom": 2.233, "share_of_its_oxygens_on_Si": 0.18, "share_of_its_oxygens_on_Hf": 0.53}}, "Si_O_Si_bridges": 45, "oxygens_on_one_Si": 6, "O_O_bonds": 0}, "structure_from_the_learned_potentials": {"cell_angstrom": [10.5, 10.5, 30.0], "elements": "O O Si O O Si O O O O Si Si O Si O O Si Si Si O Si O O O Si Si O O O O Si Si O O O O Si O O O O O Si O Si Si O Si O O O O Si O O O O O O O O Si O Si Si Si O O Si O O O O O Hf O O O O O O Hf Hf Hf Hf O Hf Hf O O O O O O O Hf O Hf O O O O O O Hf O Hf Hf O O Hf O Hf O O O O O Hf Hf Hf O O Hf O O O Hf O O O Hf Hf O O Hf O O O O Hf Hf O O O O Tm O O Mo Mo O O O O O O O O Tm Tm O O O Mo Tm Mo O O O", "tags": "10011100110111100111001010010100011010000001010000110001011001111111010121122121211112211111222221211221122211222122111111112222111221221211222211111111111111111111111111", "positions_angstrom": [[9.606, 6.184, 11.72], [4.109, 6.675, 7.448], [1.584, 4.051, 7.971], [9.857, 8.849, 11.828], [6.989, 5.644, 11.4], [1.867, 2.897, 10.544], [2.352, 7.379, 5.695], [8.678, 5.124, 7.588], [4.589, 1.163, 10.277], [8.848, 3.238, 9.661], [1.629, 8.667, 6.416], [8.351, 5.265, 12.26], [1.39, 9.715, 14.643], [1.316, 9.02, 9.48], [3.092, 2.816, 11.612], [1.655, 8.47, 8.042], [7.398, 9.168, 8.504], [3.265, 6.592, 12.37], [9.361, 10.006, 10.728], [3.306, 5.154, 13.11], [3.836, 0.393, 6.273], [2.869, 3.189, 7.503], [9.052, 7.634, 19.072], [0.127, 3.354, 7.807], [3.81, 4.441, 14.449], [7.943, 5.652, 6.224], [7.91, 9.407, 5.404], [0.096, 10.092, 9.656], [6.96, 10.434, 7.584], [0.789, 7.635, 10.117], [5.672, 6.67, 7.868], [6.789, 10.482, 5.963], [5.194, 10.15, 5.723], [2.736, 9.719, 9.919], [5.636, 1.92, 12.466], [5.534, 3.272, 6.63], [0.19, 7.394, 11.596], [0.074, 8.82, 5.928], [6.182, 8.06, 8.564], [6.534, 6.389, 6.537], [7.602, 4.289, 5.352], [2.514, 9.981, 6.021], [3.943, 3.288, 6.274], [5.397, 5.719, 17.334], [9.007, 8.393, 6.13], [5.615, 2.03, 14.079], [3.984, 0.674, 7.879], [2.973, 6.073, 6.442], [8.116, 2.613, 7.255], [3.692, 1.853, 5.519], [0.458, 2.791, 11.306], [1.824, 4.225, 9.595], [9.042, 3.619, 8.103], [3.614, 4.779, 5.62], [7.008, 1.477, 5.319], [4.363, 6.32, 11.109], [8.846, 6.849, 5.577], [1.646, 6.965, 12.274], [8.636, 3.649, 12.141], [8.65, 8.45, 7.728], [5.913, 5.393, 8.836], [3.355, 0.639, 9.374], [9.062, 1.028, 11.286], [9.363, 2.636, 11.089], [4.654, 2.424, 11.29], [5.623, 5.34, 10.52], [8.232, 5.548, 13.876], [5.285, 3.775, 10.678], [7.038, 2.917, 6.089], [7.971, 9.557, 9.972], [1.665, 5.462, 7.193], [2.091, 1.645, 9.535], [0.34, 5.967, 24.675], [6.414, 2.511, 21.083], [2.422, 4.19, 20.476], [7.98, 7.708, 22.666], [5.26, 0.712, 22.861], [1.181, 4.167, 18.702], [8.024, 2.456, 24.62], [3.852, 9.514, 20.873], [0.335, 2.467, 24.68], [5.153, 9.249, 19.13], [2.422, 7.712, 20.496], [10.364, 5.989, 19.115], [5.145, 5.958, 19.418], [0.333, 9.469, 24.681], [6.732, 4.207, 24.248], [7.735, 7.714, 20.554], [9.07, 9.448, 20.997], [6.575, 9.587, 20.534], [3.846, 7.63, 19.042], [6.594, 5.951, 20.862], [7.98, 4.205, 22.662], [8.024, 9.453, 24.626], [5.259, 4.212, 22.858], [1.482, 7.718, 24.252], [0.01, 0.715, 22.864], [2.486, 0.655, 20.432], [2.73, 7.724, 22.665], [1.357, 2.43, 20.647], [1.063, 7.717, 18.942], [7.98, 0.704, 22.668], [5.259, 7.716, 22.86], [6.513, 1.458, 18.926], [7.746, 0.745, 20.594], [0.008, 7.717, 22.865], [4.144, 2.463, 23.147], [6.731, 7.708, 24.25], [9.825, 9.492, 17.278], [9.171, 4.217, 19.11], [1.48, 0.717, 24.255], [8.029, 5.952, 24.621], [9.395, 2.462, 23.149], [9.078, 0.716, 19.153], [5.583, 2.461, 24.675], [2.776, 9.469, 24.625], [3.91, 2.386, 21.002], [2.218, 1.762, 16.373], [7.847, 4.292, 20.608], [8.763, 2.755, 15.555], [10.311, 2.418, 19.232], [5.965, 9.949, 17.466], [4.201, 2.867, 14.315], [10.327, 9.393, 19.252], [2.731, 4.215, 22.662], [2.781, 5.967, 24.616], [2.778, 2.47, 24.623], [9.397, 5.961, 23.148], [7.99, 7.596, 15.888], [6.855, 2.903, 14.7], [3.82, 5.925, 20.992], [9.393, 9.464, 23.152], [6.729, 0.707, 24.252], [6.34, 7.602, 19.038], [5.587, 5.961, 24.672], [4.148, 5.964, 23.143], [9.135, 5.964, 20.978], [0.009, 4.212, 22.864], [1.308, 5.888, 20.623], [1.337, 9.478, 20.748], [1.485, 4.215, 24.25], [4.143, 9.465, 23.15], [5.582, 9.46, 24.678], [2.73, 0.721, 22.668], [7.798, 4.511, 16.468], [1.112, 0.609, 18.796], [4.2, 0.939, 16.584], [9.053, 2.485, 20.994], [6.365, 4.111, 19.167], [2.694, 8.532, 14.885], [6.01, 4.435, 16.33], [2.922, 4.675, 15.717], [5.333, 5.102, 14.773], [5.304, 2.946, 16.998], [2.036, 7.23, 15.706], [3.637, 9.366, 16.128], [5.502, 0.681, 14.911], [10.032, 2.384, 17.183], [10.273, 3.677, 14.886], [0.489, 0.472, 16.32], [7.849, 9.703, 16.477], [3.708, 7.82, 13.39], [10.239, 7.25, 14.446], [4.03, 0.956, 18.945], [9.151, 6.366, 15.37], [1.271, 3.734, 16.484], [5.277, 2.559, 19.605], [10.117, 5.845, 16.85], [3.97, 4.042, 19.149], [8.896, 0.764, 15.418]]}, "structure_after_r2SCAN": {"cell_angstrom": [10.5, 10.5, 30.0], "elements": "O O Si O O Si O O O O Si Si O Si O O Si Si Si O Si O O O Si Si O O O O Si Si O O O O Si O O O O O Si O Si Si O Si O O O O Si O O O O O O O O Si O Si Si Si O O Si O O O O O Hf O O O O O O Hf Hf Hf Hf O Hf Hf O O O O O O O Hf O Hf O O O O O O Hf O Hf Hf O O Hf O Hf O O O O O Hf Hf Hf O O Hf O O O Hf O O O Hf Hf O O Hf O O O O Hf Hf O O O O Tm O O Mo Mo O O O O O O O O Tm Tm O O O Mo Tm Mo O O O", "tags": "10011100110111100111001010010100011010000001010000110001011001111111010121122121211112211111222221211221122211222122111111112222111221221211222211111111111111111111111111", "positions_angstrom": [[9.562, 6.132, 11.611], [4.109, 6.675, 7.448], [1.584, 4.051, 7.971], [9.826, 8.813, 11.817], [6.954, 5.568, 11.333], [1.858, 2.859, 10.53], [2.352, 7.379, 5.695], [8.678, 5.124, 7.588], [4.578, 1.098, 10.267], [8.847, 3.239, 9.662], [1.629, 8.667, 6.416], [8.309, 5.242, 12.194], [1.255, 9.602, 14.621], [1.287, 9.004, 9.478], [3.074, 2.732, 11.603], [1.655, 8.47, 8.042], [7.398, 9.168, 8.504], [3.206, 6.514, 12.356], [9.346, 9.987, 10.73], [3.212, 5.029, 13.018], [3.836, 0.393, 6.273], [2.869, 3.189, 7.503], [8.83, 7.734, 18.887], [0.127, 3.354, 7.807], [3.775, 4.348, 14.352], [7.943, 5.652, 6.224], [7.91, 9.407, 5.404], [0.078, 10.085, 9.659], [6.96, 10.434, 7.584], [0.727, 7.623, 10.081], [5.672, 6.67, 7.868], [6.789, 10.482, 5.963], [5.194, 10.15, 5.723], [2.711, 9.693, 9.929], [5.665, 1.934, 12.391], [5.534, 3.272, 6.63], [0.144, 7.346, 11.562], [0.074, 8.82, 5.928], [6.182, 8.06, 8.564], [6.534, 6.389, 6.537], [7.602, 4.289, 5.352], [2.514, 9.981, 6.021], [3.943, 3.288, 6.274], [5.257, 5.851, 17.125], [9.007, 8.393, 6.13], [5.655, 2.01, 13.997], [3.984, 0.674, 7.879], [2.973, 6.073, 6.442], [8.116, 2.613, 7.255], [3.692, 1.853, 5.519], [0.452, 2.757, 11.299], [1.828, 4.2, 9.598], [9.042, 3.619, 8.103], [3.614, 4.779, 5.62], [7.008, 1.477, 5.319], [4.338, 6.284, 11.118], [8.846, 6.849, 5.577], [1.608, 6.889, 12.191], [8.635, 3.616, 12.156], [8.65, 8.45, 7.728], [5.913, 5.393, 8.836], [3.335, 0.6, 9.362], [9.053, 1.012, 11.285], [9.355, 2.616, 11.08], [4.636, 2.388, 11.234], [5.574, 5.308, 10.491], [8.105, 5.616, 13.757], [5.203, 3.745, 10.592], [7.038, 2.917, 6.089], [7.955, 9.554, 9.974], [1.665, 5.462, 7.193], [2.079, 1.618, 9.507], [0.064, 6.071, 24.466], [6.164, 2.624, 20.878], [2.205, 4.301, 20.285], [7.704, 7.812, 22.457], [4.984, 0.817, 22.652], [1.0, 4.265, 18.561], [7.749, 2.56, 24.411], [3.604, 9.629, 20.625], [0.059, 2.571, 24.471], [4.968, 9.338, 18.87], [2.197, 7.844, 20.273], [10.146, 6.116, 18.946], [4.917, 6.054, 19.225], [0.057, 9.574, 24.472], [6.457, 4.312, 24.038], [7.489, 7.816, 20.348], [8.81, 9.556, 20.784], [6.334, 9.683, 20.312], [3.627, 7.724, 18.827], [6.344, 6.048, 20.667], [7.704, 4.31, 22.453], [7.749, 9.557, 24.417], [4.984, 4.317, 22.648], [1.206, 7.822, 24.043], [-0.266, 0.819, 22.655], [2.248, 0.746, 20.188], [2.454, 7.828, 22.456], [1.121, 2.509, 20.444], [0.838, 7.851, 18.744], [7.704, 0.809, 22.459], [4.984, 7.82, 22.65], [6.303, 1.535, 18.75], [7.507, 0.846, 20.383], [-0.268, 7.822, 22.656], [3.868, 2.567, 22.938], [6.455, 7.812, 24.041], [9.49, 9.668, 17.073], [8.974, 4.319, 18.934], [1.204, 0.822, 24.046], [7.754, 6.056, 24.412], [9.12, 2.566, 22.94], [8.897, 0.861, 18.987], [5.308, 2.565, 24.466], [2.5, 9.573, 24.416], [3.673, 2.474, 20.771], [2.048, 1.902, 16.139], [7.606, 4.392, 20.402], [8.707, 2.943, 15.346], [10.087, 2.545, 19.056], [5.885, 9.999, 17.263], [4.18, 2.745, 14.293], [10.056, 9.496, 19.028], [2.455, 4.32, 22.452], [2.505, 6.072, 24.407], [2.502, 2.575, 24.414], [9.122, 6.066, 22.939], [8.066, 7.647, 15.622], [6.802, 2.974, 14.61], [3.576, 6.031, 20.787], [9.118, 9.569, 22.943], [6.453, 0.812, 24.043], [6.119, 7.682, 18.835], [5.311, 6.065, 24.462], [3.872, 6.068, 22.934], [8.876, 6.072, 20.785], [-0.266, 4.316, 22.654], [1.085, 6.012, 20.435], [1.078, 9.608, 20.539], [1.209, 4.319, 24.041], [3.867, 9.569, 22.941], [5.307, 9.565, 24.469], [2.455, 0.826, 22.459], [7.695, 4.584, 16.382], [0.921, 0.677, 18.523], [4.039, 1.119, 16.354], [8.802, 2.601, 20.8], [6.154, 4.208, 18.952], [2.597, 8.49, 14.919], [5.91, 4.512, 16.233], [2.938, 4.645, 15.638], [5.277, 5.055, 14.603], [5.185, 3.022, 16.891], [2.028, 7.235, 15.876], [3.545, 9.487, 16.041], [5.646, 0.651, 14.83], [9.918, 2.543, 16.968], [10.093, 4.198, 14.846], [0.345, 0.57, 16.188], [7.614, 9.84, 16.022], [3.6, 7.7, 13.449], [10.337, 7.114, 14.232], [3.821, 1.102, 18.678], [9.195, 6.339, 15.2], [1.156, 3.942, 16.396], [5.042, 2.65, 19.385], [10.082, 5.969, 16.793], [3.754, 4.156, 18.952], [8.901, 0.972, 15.111]]}, "notes_on_the_results": {"known_limit": "Where our DFT code holds a lanthanide's 4f shell in the core, it uses pslibrary's PAW files with an added f projector. That projector was set by agreement with VASP, so a repeat in VASP isn't wholly independent. "}, "run_times": ["melt and quench of 2 cells with the learned potential PET-MAD, 64 runs (170 atoms): 2,460 to 6,256 s each on 4 vCPUs (AMD EPYC, Intel Xeon).", "r²SCAN relaxation in our DFT code, 127 runs (170 atoms): 142 to 1,276 s each on 16 vCPUs (AMD EPYC, Intel Xeon).", "HSE06 single point in our DFT code, 4 runs (170 atoms): 620 to 1,234 s each on 16 vCPUs (AMD EPYC, Intel Xeon)."]}